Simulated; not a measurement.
{"formula": "RePO3Cl6", "space_group": "P2_1/c", "property": "electric field gradients and quadrupole couplings", "method": {"name": "r²SCAN+rVV10", "program": "dft", "known_error": "In our tests on 74 crystals, 83 quadrupole couplings of various elements lay typically 10% from the measured ones, and within 25% four times in five, though small ones can be far off."}, "notes": ["The gradients are for atoms at rest. Vzz is the tensor's principal value of largest size. A coupling is the size of eQVzz/h, for the isotope's tabulated quadrupole moment Q (Stone, IAEA, INDC(NDS)-0833, 2021). A site's number counts its element's sites in the structure's order. The gradients are calculated with harder PAW data than usual, which can change the gradients at elements other than Re by about a tenth.", "Spin–orbit coupling is left out, which can move the gradients at and beside Re. In our tests it moved some heavy elements' by next to nothing, and Bi's in Bi₂Se₃ by over half.", "The remaining notes are on the crystal's structure and ground state.", "In a crystal of molecules, the gap in r²SCAN+rVV10 was typically 35 to 45% narrower than by G₀W₀ in our tests."], "structure": {"cell": {"a": 6.129, "b": 12.276, "c": 13.318, "beta": 99.34}, "sites": [["Re", "4e", 0.1175, 0.2059, -0.0019], ["P", "4e", 0.4099, 0.0986, 0.6732], ["O", "4e", 0.0362, 0.6003, 0.5529], ["O", "4e", 0.2171, 0.2404, 0.3973], ["O", "4e", 0.3199, 0.1497, 0.5749], ["Cl", "4e", 0.0395, 0.185, 0.1663], ["Cl", "4e", 0.161, 0.6649, 0.0156], ["Cl", "4e", 0.1802, 0.0373, 0.7457], ["Cl", "4e", 0.396, 0.0253, 0.3464], ["Cl", "4e", 0.4374, 0.1144, 0.0573], ["Cl", "4e", 0.4108, 0.6976, 0.7295]], "relaxed_in": "r²SCAN+rVV10", "starting_structure": "a calculated one from the Materials Project"}, "values": {"sites": {"Re": {"Vzz_1e21_V_per_m2": -35.8, "asymmetry": 0.07, "Vzz_axis": "towards a neighbouring O", "isotope": "187Re", "quadrupole_coupling_size_MHz": 1679, "highest_NQR_line_MHz": 503}, "P": {"Vzz_1e21_V_per_m2": -5.6, "asymmetry": 0.05}, "O1": {"Vzz_1e21_V_per_m2": 6.84, "asymmetry": 0.37, "isotope": "17O", "quadrupole_coupling_size_MHz": 4.23, "highest_NQR_line_MHz": 1.24}, "O2": {"Vzz_1e21_V_per_m2": 8.54, "asymmetry": 0.48, "isotope": "17O", "quadrupole_coupling_size_MHz": 5.29, "highest_NQR_line_MHz": 1.52}, "O3": {"Vzz_1e21_V_per_m2": 9.6, "asymmetry": 0.11, "isotope": "17O", "quadrupole_coupling_size_MHz": 5.94, "highest_NQR_line_MHz": 1.78}, "Cl1": {"Vzz_1e21_V_per_m2": 14.7, "asymmetry": 0.02, "isotope": "35Cl", "quadrupole_coupling_size_MHz": 29.0, "highest_NQR_line_MHz": 14.5}, "Cl2": {"Vzz_1e21_V_per_m2": 20.8, "asymmetry": 0.25, "isotope": "35Cl", "quadrupole_coupling_size_MHz": 41.1, "highest_NQR_line_MHz": 20.8}, "Cl3": {"Vzz_1e21_V_per_m2": 29.9, "asymmetry": 0.02, "isotope": "35Cl", "quadrupole_coupling_size_MHz": 59.1, "highest_NQR_line_MHz": 29.5}, "Cl4": {"Vzz_1e21_V_per_m2": 30.1, "asymmetry": 0.02, "isotope": "35Cl", "quadrupole_coupling_size_MHz": 59.6, "highest_NQR_line_MHz": 29.8}, "Cl5": {"Vzz_1e21_V_per_m2": 20.1, "asymmetry": 0.2, "isotope": "35Cl", "quadrupole_coupling_size_MHz": 39.8, "highest_NQR_line_MHz": 20.0}, "Cl6": {"Vzz_1e21_V_per_m2": 30.0, "asymmetry": 0.01, "isotope": "35Cl", "quadrupole_coupling_size_MHz": 59.2, "highest_NQR_line_MHz": 29.6}}}, "ground_state": {"method": "r²SCAN+rVV10", "program": "dft", "energy_above_hull_meV_per_atom": 24, "magnetic_order": "none"}, "notes_on_the_results": {"notes": ["Among the atoms of Re, Vzz lies along 2 different directions.", "By Löwdin's projections, Re's d orbitals hold 4.75 electrons, and dxy + dx²−y² − (dxz + dyz)/2 − dz² is −0.01, with z along the axis of Vzz. These counts move charge from anions to cations, so they compare only between sites with like neighbours, and to about 0.03 electron. A positive imbalance makes Vzz more positive, but uneven p orbitals, which aren't counted, often outweigh it."]}, "run_times": {"this_property": ["r²SCAN+rVV10 single point with electric field gradients (44 atoms, 40 k-points, 800 eV cutoff): 1.9 min on 16 vCPUs (Intel Xeon).", "r²SCAN+rVV10 single point (44 atoms, 40 k-points): 47 s on 16 vCPUs (Intel Xeon).", "Together these used 44 vCPU-minutes."]}}